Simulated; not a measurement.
{"formula": "Lu2Cu2In", "space_group": "P4/mbm", "property": "electric field gradients and quadrupole couplings", "method": {"name": "r²SCAN", "program": "dft", "known_error": "In our tests on 74 crystals, 83 quadrupole couplings of various elements lay typically 10% from the measured ones, and within 25% four times in five, though small ones can be far off."}, "notes": ["The gradients are for atoms at rest. Vzz is the tensor's principal value of largest size. A coupling is the size of eQVzz/h, for the isotope's tabulated quadrupole moment Q (Stone, IAEA, INDC(NDS)-0833, 2021).", "Spin–orbit coupling is left out, which can move the gradients at and beside Lu and In. In our tests it moved some heavy elements' by next to nothing, and Bi's in Bi₂Se₃ by over half."], "caution": "Some of these results are doubtful; see the notes after them.", "structure": {"cell": {"a": 7.349, "c": 3.644}, "sites": [["Lu", "4g", 0.1704, 0.6704, 0], ["Cu", "4h", 0.3783, 0.8783, 0.5], ["In", "2b", 0, 0, 0.5]], "relaxed_in": "r²SCAN", "starting_structure": "a calculated one from the Materials Project"}, "values": {"sites": {"Lu": {"Vzz_1e21_V_per_m2": 10.4, "asymmetry": 0.97, "isotope": "175Lu", "quadrupole_coupling_size_MHz": 879, "highest_NQR_line_MHz": 170}, "Cu": {"Vzz_1e21_V_per_m2": -3.63, "asymmetry": 0.88, "Vzz_axis": "at right angles to c (towards a neighbouring Cu)", "isotope": "63Cu", "quadrupole_coupling_size_MHz": 19.3, "highest_NQR_line_MHz": 10.8}, "In": {"Vzz_1e21_V_per_m2": 9.9, "asymmetry": 0.0, "isotope": "115In", "quadrupole_coupling_size_MHz": 185, "highest_NQR_line_MHz": 30.8}}}, "ground_state": {"method": "r²SCAN", "program": "dft", "energy_above_hull_meV_per_atom": 0, "magnetic_order": "none"}, "notes_on_the_results": {"notes": ["By Löwdin's projections, Cu's d orbitals hold 9.68 electrons, and dxy + dx²−y² − (dxz + dyz)/2 − dz² is 0.00, with z along the axis of Vzz. These counts move charge from anions to cations, so they compare only between sites with like neighbours, and to about 0.03 electron. A positive imbalance makes Vzz more positive, but uneven p orbitals, which aren't counted, often outweigh it.", "At Lu and In, a coarser mesh of k-points may change the gradient by up to a quarter, or by 0.04 × 10²¹ V/m² where it is small.", "Where the asymmetry is near 1, Vzz's sign and axis say little."]}, "run_times": {"this_property": ["r²SCAN single point with electric field gradients (10 atoms, 1,920 k-points): 36 s on 16 vCPUs (AMD EPYC).", "r²SCAN single point with electric field gradients (10 atoms, 864 k-points): 66 s on 4 vCPUs (AMD EPYC).", "r²SCAN single point (10 atoms, 448 k-points): 48 s on 4 vCPUs (AMD EPYC).", "Together these used 17 vCPU-minutes."]}}